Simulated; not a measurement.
{"formula": "CaYbAsCl", "space_group": "R3m", "property": "plasma frequency and Fermi velocity", "method": {"name": "r²SCAN+rVV10", "program": "The DFT code and BoltzTraP2 26.3.1", "known_error": "In our tests on 28 metals, its plasma frequencies missed the measured ones by 13% in the median and were mostly too high, most of all in the magnets Fe and FeSn, at 1.7 and 2.6 times the measured."}, "notes": ["BoltzTraP2 interpolated the bands from 564 irreducible k-points. The sums over the Fermi surface are at 300 K, without spin–orbit coupling. The plasma frequency is Drude's, unscreened. All electrons are taken to have one mean free path λ, which isn't calculated. Correlations that make electrons heavier are left out.", "r²SCAN+rVV10 puts ytterbium's filled 4f states too high, so the real crystal may be a semiconductor, with no Fermi surface.", "The remaining notes are on the crystal's structure and ground state.", "r²SCAN binds trivalent Yb too weakly, by about 0.6 eV for each Yb atom beyond its usual error, and divalent YbCl₂ by 0.4, in our tests against measurement."], "caution": "The crystal's structure or ground state is in some doubt; see the notes after the results.", "values": {"plasma_frequency_eV": 0.83, "rms_fermi_velocity_1e5_m_per_s": 1.58, "resistivity_times_mean_free_path_1e-16_ohm_m2": 195, "lowest_plasma_frequency_eV": 0.78, "highest_plasma_frequency_eV": 0.86, "resistivity_times_mean_free_path_along_best_axis_1e-16_ohm_m2": 178, "resistivity_times_mean_free_path_along_worst_axis_1e-16_ohm_m2": 240}, "structure": {"cell": {"a": 4.193, "c": 19.752}, "sites": [["Ca", "3a", 0, 0, 0], ["Yb", "3a", 0, 0, 0.4849], ["As", "3a", 0, 0, 0.744], ["Cl", "3a", 0, 0, 0.2413]], "relaxed_in": "r²SCAN+rVV10", "starting_structure": "a calculated one from the Open Quantum Materials Database"}, "ground_state": {"method": "r²SCAN+rVV10", "program": "dft", "energy_above_hull_meV_per_atom": 57, "magnetic_order": "none"}, "notes_on_the_results": {"notes": ["The plasma frequency is 0.86 eV in the ab plane and 0.78 along c, with a root mean square of 0.83. On their own k-mesh, these sums have 0.27 states per eV and atom at the Fermi level.", "The resistivity times λ is 178 × 10⁻¹⁶ Ω m² in the ab plane and 240 along c, with a harmonic mean of 195.", "The remaining notes are on the crystal's structure and ground state.", "r²SCAN puts ytterbium's filled 4f states too high, which often closes a gap. In that functional the crystal's electrons nearly fill whole bands, so the real one may well be a semiconductor.", "Spin–orbit coupling takes the ground state's density of states at the Fermi level from 0.38 to 0.98 per eV per atom. So large a change may come from a sharp peak, and is then unreliable."]}, "run_times": {"this_property": ["r²SCAN+rVV10 single point with band energies, 4 runs (4 atoms, 500 k-points): from 20 s (bands at 98 k-points) to 29 s (bands at 213 k-points) on 4 vCPUs (Intel Xeon), summing to 1.7 min.", "r²SCAN+rVV10 single point with band energies (4 atoms, 500 k-points, bands at 564 k-points): 17 s on 16 vCPUs (Intel Xeon).", "BoltzTraP2, band interpolation and Boltzmann transport, 3 runs (4 atoms, 8 bands): from 10 s (98 irreducible k-points) to 10 s (564 irreducible k-points) on 4 vCPUs (Intel Xeon), summing to 30 s.", "Together these used 13 vCPU-minutes."]}}